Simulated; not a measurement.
{"molecule": "Mg(NH2)", "what": "The cross section and rate for the ionisation of amidomagnesium by electrons, with its polarisability, in the gas", "formula": "H2MgN", "ligands": {"NH2": "amido"}, "about": "Each species is calculated as one molecule in vacuum, in its lowest form found. Molecules are chosen to fill series, and some have never been made.", "series": ["The ions of M(NH2), in the gas", "The ions of MgX, in the gas"], "method": {"structure": "The lowest form found of the neutral, a doublet, from starts that the learned potential OrbMol-v2 proposed. It was relaxed in ωB97X-D3(BJ), in PySCF.", "cross_section": "The binary-encounter-Bethe (BEB) model of Kim and Rudd (Phys. Rev. A 50, 3954), a formula with no fitted constant, on the binding and kinetic energies of Hartree–Fock orbitals from PySCF 2.15.1. Those are in def2-TZVP. The level with the largest share (96%) of the orbital that ωB97X-D3(BJ)'s ion lacks is moved to ωB97M-V's vertical ionisation energy, as is any that lies above that, and the others keep Hartree–Fock's energies, which are often too deep. The rates depend strongly on those levels, so they're rougher than the peak. It's the total over all the ions that a collision gives, but leaves out excitation followed by autoionisation. Orbitals of like energies are listed together. Atoms beyond Ne have that basis uncontracted, and SBKJC core potentials, after Huo and Kim (Chem. Phys. Lett. 319, 576). Ionisation from those cores is left out.", "on_G₀W₀'s_levels": "The same sum, on ωB97X-D3(BJ)'s orbitals in that basis, with their binding energies from PySCF's G₀W₀ (density-fitted, by analytic continuation), and with no level moved. Each estimates a band of the photoelectron spectrum, without spin–orbit coupling, though beyond about 20 eV a real band often breaks up into satellites. Levels that DFT puts deeper than 40 eV only keep DFT's energies, and are marked so. A level's make-up is Löwdin's, in the free atoms' orbitals. Each spin has levels of its own, which only roughly stand for the ion's multiplets.", "dipole_and_polarisability": "ωB97M-V without its VV10 term, in PySCF, with all electrons in x2c-TZVPPall and diffuse functions. The polarisability is the electronic part alone, from the dipole in small static fields."}, "checks_against_measurements": ["On 13 measured peak cross sections of main-group molecules (etchants, CO2 and halides of Si, Ga, Ge and Sn), BEB on Hartree–Fock's levels is off by a mean of 1.54 Å² (20.6%), and it misses the limits that were set beforehand (20% in values, 50% in their differences, and 85% of those with the right sign). Its mean signed error is -9.8%, and its largest is 3.71 Å². Its differences between related molecules are 38% off, and 10 of the 11 that are clearly not zero have the right sign. On those 13, BEB on G₀W₀'s levels is off by 22.7%, and misses the limits too. On 7 more (alcohols, oxides of nitrogen and C2H2), which are too few to judge, the two are off by 12.5% and 20.6%, or 16.1% and 19.5% with a rough value for SiMe4.", "The rates, and the cross sections away from the peak, aren't checked.", "On 240 measured photoelectron bands up to 20 eV, of 50 small closed-shell molecules with no metal (matched in order), G₀W₀ is off by a mean of 0.24 eV (1.6%) and at most 1.0 eV, which passes the limit of 3% that was set beforehand. On 58 measured first bands of closed shells, many with heavy atoms, G₀W₀ is off by a mean of 0.15 eV (1.3%) and at most 0.5 eV, which passes the limit of 3% that was set beforehand. Radicals' aren't checked.", "On 16 measured polarisabilities (of hydrides, halides, three metallocenes and OsO4), ωB97M-V is off by a mean of 0.31 Å³ (3.6%), which passes the limit of 6% that was set beforehand, as do its trends. It had no case like this one, so this counts as unchecked."], "vertical_ionisation_energy_eV": {"ωB97M-V": 7.04, "PBE0-D3(BJ)": 7.26, "r²SCAN-D4": 7.23, "B2GP-PLYP-D3(BJ)": 7.18, "CCSD(T)": 7.14}, "Hartree–Fock_orbitals_[binding_eV,kinetic_eV,electrons]": [[7.2, 6.9, 1, "moved to the ionisation energy"], [9.3, 36.5, 2], [12.9, 35.6, 1], [13.3, 35.7, 1], [15.8, 34.1, 2], [28.4, 48.6, 2], [421.1, 601.9, 2]], "BEB_cross_section_Å²": {"8 eV": 0.315, "10 eV": 1.03, "12 eV": 1.81, "15 eV": 2.8, "20 eV": 4.16, "30 eV": 5.56, "50 eV": 6.3, "70 eV": 6.18, "100 eV": 5.68, "200 eV": 4.21, "500 eV": 2.35, "1000 eV": 1.4}, "its_peak": {"eV": 54, "Å²": 6.31}, "BEB_rate_coefficient_for_Maxwellian_electrons_m³_per_s": {"kT = 2 eV": {"value": 1.1e-15, "with_the_methods'_highest_and_lowest_ionisation_energies": [9.3e-16, 1.1e-15]}, "kT = 3 eV": {"value": 4.9e-15, "with_the_methods'_highest_and_lowest_ionisation_energies": [4.5e-15, 4.9e-15]}, "kT = 5 eV": {"value": 1.9e-14, "with_the_methods'_highest_and_lowest_ionisation_energies": [1.8e-14, 1.9e-14]}, "kT = 10 eV": {"value": 6.7e-14, "with_the_methods'_highest_and_lowest_ionisation_energies": [6.4e-14, 6.7e-14]}}, "on_G₀W₀'s_levels": {"G₀W₀_levels_[binding_eV,kinetic_eV,electrons,make-up]": [[7.3, 8.2, 1, "76% Mg 3s"], [8.6, 37.1, 2, "98% N 2p"], [12.0, 35.9, 1, "78% N 2p"], [12.3, 35.6, 1, "76% N 2p"], [15.0, 34.9, 2, "64% N 2p, 34% H 1s"], [24.7, 49.5, 2, "64% N 2s, 32% H 1s"], [389.9, 601.5, 2, "100% N 1s", "DFT's"]], "BEB_cross_section_Å²": {"8 eV": 0.193, "10 eV": 0.991, "12 eV": 1.77, "15 eV": 2.88, "20 eV": 4.36, "30 eV": 5.9, "50 eV": 6.71, "70 eV": 6.59, "100 eV": 6.07, "200 eV": 4.49, "500 eV": 2.51, "1000 eV": 1.49}, "its_peak": {"eV": 54, "Å²": 6.73}, "BEB_rate_coefficient_for_Maxwellian_electrons_m³_per_s": {"kT = 2 eV": 9.9e-16, "kT = 3 eV": 4.8e-15, "kT = 5 eV": 2e-14, "kT = 10 eV": 7e-14}, "agreement": "Its first level, at 7.31 eV, is 4% above ωB97M-V's vertical ionisation energy. Its peak is 7% above that on Hartree–Fock's levels, and its rate at kT = 3 eV is 2% below theirs."}, "in_ωB97M-V": {"dipole_moment_D": 1.25, "mean_polarisability_Å³": 9.68}, "atoms_in_ωB97X-D3(BJ)_Å": "Mg 0.000 0.000 0.000; N -0.533 0.884 -1.596; H -0.250 0.645 -2.536; H -1.155 1.678 -1.662", "run_times": ["ωB97X-D3(BJ) relaxations of a neutral species, with its vibrations, and its single points in four functionals and with spin–orbit coupling, and its ions at that structure, its Hartree–Fock orbitals and its dipole in small fields, in PySCF (4 atoms): 52 s on 4 vCPUs (AMD EPYC).", "ωB97X-D3(BJ) single points of a neutral and its cation, with the neutral's Hartree–Fock orbitals and G0W0 levels, in PySCF (4 atoms): 11 s on 4 vCPUs (AMD EPYC)."]}